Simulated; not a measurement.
{"formula": "ThSe2Cl2", "space_group": "C2/m", "property": "one free layer's structure and bands, and the energy to peel it off the crystal", "method": {"name": "r²SCAN+rVV10, with HSE06 for the gap that is marked so", "program": "dft", "known_error": "In our tests its exfoliation energies lay within the wide scatter of measurements for three crystals and 35% under the one measurement for a fourth, the gaps of 11 monolayers were on average a fifth narrower than tunnelling spectra give on a substrate (which itself narrows them), and the ionisation energies of three dichalcogenides were within 0.15 eV of the usual values on a substrate, so that with the narrow gaps their affinities came out 0.4 to 0.6 eV too large, while wide-gap BN's ionisation energy was 1.5 eV too small. Those tests were all without HSE06."}, "notes": ["Here k is in the reciprocal vectors of the layer's cell.", "The layer's other figures leave out spin–orbit coupling.", "The shortest contact between the crystal's layers is Se–Se.", "The layer was relaxed with about 14 Å of vacuum between its images, keeping its symmetry, and wasn't tested for distortions or unstable vibrations. Its cell is converged to about 0.3% by its stress, with any steps made between relaxations in fixed cells.", "The space group and the ground state are the bulk crystal's, as are the sizes of the errors in the later notes, though their warnings about the method hold for the layer too.", "The remaining notes are on the crystal's structure and ground state.", "The gap in r²SCAN+rVV10 is typically 20 to 30% too narrow, by our tests."], "caution": "Some of these results are doubtful; see the notes after them.", "structure": {"free_layer": {"layer_group_in_its_standard_setting": "c2/m11", "cell": {"a": 6.962, "b": 7.499, "gamma": 117.66}, "columns": ["element", "x", "y", "height_Å"], "atoms": [["Th", 0.148, 0.2959, 0.0], ["Th", 0.852, 0.7041, 0.0], ["Se", 0.0246, 0.0, -2.236], ["Se", 0.2973, 0.0, -0.832], ["Se", 0.7027, 0.0, 0.832], ["Se", 0.9754, 0.0, 2.236], ["Cl", 0.4766, 0.5757, -1.604], ["Cl", 0.9009, 0.4243, -1.604], ["Cl", 0.0991, 0.5757, 1.604], ["Cl", 0.5234, 0.4243, 1.604]], "relaxed_in": "r²SCAN+rVV10"}, "bulk_crystal": {"cell": {"a": 6.933, "b": 13.336, "c": 6.804, "beta": 110.84}, "sites": [["Th", "4g", 0, 0.1477, 0], ["Se", "4i", 0.1476, 0, 0.3514], ["Se", "4i", 0.3442, 0, 0.1292], ["Cl", "8j", 0.2759, 0.2875, 0.2512]], "relaxed_in": "r²SCAN+rVV10", "starting_structure": "a calculated one from the Open Quantum Materials Database"}}, "values": {"exfoliation_energy_meV_per_Å2": 13.7, "exfoliation_energy_meV_per_atom": 64, "layer_band_gap_eV": 2.27, "layer_gap_is_direct": null, "layer_least_direct_gap_eV": 2.3, "layer_least_direct_gap_at": "a point near k = (0.53, −0.26)", "layer_band_gap_hse06_eV": 2.94, "layer_band_gap_with_spin_orbit_eV": 2.24, "layer_ionisation_energy_eV": 6.24, "layer_electron_affinity_eV": 3.97, "layer_magnetic_order": "none", "layer_thickness_between_outermost_nuclei_Å": 4.47, "layer_strain_when_freed_percent": {"least": -0.4, "greatest": 0.4}, "layer_spacing_in_the_crystal_Å": 6.36, "shortest_contact_between_layers_Å": 3.35}, "ground_state": {"method": "r²SCAN+rVV10", "program": "dft", "energy_above_hull_meV_per_atom": 31, "magnetic_order": "none"}, "notes_on_the_results": {"notes": ["The layer's gap comes out indirect, with its valence top at Γ and its conduction bottom at a point near k = (0.53, −0.26), but by under 0.1 eV, too little for the method to settle.", "In HSE06, by the DFT code, at the same positions and without spin–orbit coupling, the layer's gap is 2.94 eV, direct or nearly so. The crystal's gap in HSE06 is 1.90 eV.", "In the DFT code's r²SCAN+rVV10, the layer's gap is 2.24 eV with spin–orbit coupling and 2.26 eV without.", "The remaining notes are on the crystal's structure and ground state.", "The crystal's relaxation moved far from the starting structure."]}, "run_times": {"this_property": ["r²SCAN+rVV10 single point, 6 runs (10 atoms): from 8 s (16 k-points, cell with vacuum) to 19 s (80 k-points) on 4 vCPUs, summing to 95 s.", "r²SCAN+rVV10 single point, 6 runs (10 atoms, 80 k-points): 4 to 6 s each on 16 vCPUs (AMD EPYC), summing to 31 s.", "r²SCAN+rVV10 relaxation in a fixed cell, 4 runs (10 atoms, 16 k-points, cell with vacuum): from 5 s (4 steps) to 8 s (5 steps) on 16 vCPUs (AMD EPYC), summing to 28 s.", "r²SCAN+rVV10 single point with band energies, 6 runs (10 atoms, cell with vacuum): from 10 s (16 k-points, bands at 41 k-points) to 16 s (16 k-points, bands at 68 k-points) on 16 vCPUs (AMD EPYC), summing to 71 s.", "HSE06 single point with band energies (10 atoms, 12 k-points, bands at 3 k-points, cell with vacuum): 20 s on 32 vCPUs (Intel Xeon).", "HSE06 single point with band energies (10 atoms, 48 k-points, bands at 3 k-points): 14 s on 16 vCPUs (AMD EPYC).", "r²SCAN+rVV10+SOC single point with band energies (10 atoms, 9 k-points, bands at 13 k-points, cell with vacuum): 10 s on 16 vCPUs (AMD EPYC).", "Together these used 58 vCPU-minutes."]}}